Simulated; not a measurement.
{"formula": "Ba4Sb2SiSe11", "space_group": "Cmc2_1", "property": "electric field gradients and quadrupole couplings", "method": {"name": "r²SCAN+rVV10", "program": "dft", "known_error": "In our tests on 74 crystals, 83 quadrupole couplings of various elements lay typically 10% from the measured ones, and within 25% four times in five, though small ones can be far off."}, "notes": ["The gradients are for atoms at rest. Vzz is the tensor's principal value of largest size. A coupling is the size of eQVzz/h, for the isotope's tabulated quadrupole moment Q (Stone, IAEA, INDC(NDS)-0833, 2021). A site's number counts its element's sites in the structure's order.", "Spin–orbit coupling is left out, which can move the gradients at and beside Sb. In our tests it moved some heavy elements' by next to nothing, and Bi's in Bi₂Se₃ by over half.", "The remaining notes are on the crystal's structure and ground state.", "The gap in r²SCAN+rVV10 is typically 20 to 30% too narrow, by our tests."], "values": {"sites": {"Ba1": {"Vzz_1e21_V_per_m2": 4.86, "asymmetry": 0.79, "isotope": "137Ba", "quadrupole_coupling_size_MHz": 27.7, "highest_NQR_line_MHz": 15.2}, "Ba2": {"Vzz_1e21_V_per_m2": -1.82, "asymmetry": 0.61, "isotope": "137Ba", "quadrupole_coupling_size_MHz": 10.4, "highest_NQR_line_MHz": 5.52}, "Sb1": {"Vzz_1e21_V_per_m2": -18.4, "asymmetry": 0.06, "Vzz_axis": "at 67° to its shortest bond (to Se)", "isotope": "121Sb", "quadrupole_coupling_size_MHz": 242, "highest_NQR_line_MHz": 72.5}, "Sb2": {"Vzz_1e21_V_per_m2": -22.5, "asymmetry": 0.18, "Vzz_axis": "at 19° to its shortest bond (to Se)", "isotope": "121Sb", "quadrupole_coupling_size_MHz": 295, "highest_NQR_line_MHz": 87.9}, "Si": {"Vzz_1e21_V_per_m2": -0.77, "asymmetry": 0.42}, "Se1": {"Vzz_1e21_V_per_m2": 55.2, "asymmetry": 0.19}, "Se2": {"Vzz_1e21_V_per_m2": -56.5, "asymmetry": 0.31}, "Se3": {"Vzz_1e21_V_per_m2": 58.8, "asymmetry": 0.12}, "Se4": {"Vzz_1e21_V_per_m2": 31.6, "asymmetry": 0.0}, "Se5": {"Vzz_1e21_V_per_m2": 32.8, "asymmetry": 0.11}, "Se6": {"Vzz_1e21_V_per_m2": 23.8, "asymmetry": 0.12}, "Se7": {"Vzz_1e21_V_per_m2": 24.2, "asymmetry": 0.23}, "Se8": {"Vzz_1e21_V_per_m2": -24.5, "asymmetry": 0.44}, "Se9": {"Vzz_1e21_V_per_m2": 30.4, "asymmetry": 0.41}}}, "structure": {"cell": {"a": 9.426, "b": 25.614, "c": 8.781}, "sites": [["Ba", "8b", 0.2456, 0.0384, 0], ["Ba", "8b", 0.247, 0.2904, 0.2633], ["Sb", "4a", 0, 0.1489, 0.3315], ["Sb", "4a", 0, 0.3551, 0.8311], ["Si", "4a", 0, 0.4206, 0.1725], ["Se", "4a", 0, 0.0299, 0.2838], ["Se", "4a", 0, 0.0538, 0.6553], ["Se", "4a", 0, 0.1162, 0.8557], ["Se", "4a", 0, 0.2335, 0.4911], ["Se", "4a", 0, 0.268, 0.9726], ["Se", "4a", 0, 0.3753, 0.3922], ["Se", "4a", 0, 0.4941, 0.7445], ["Se", "8b", 0.191, 0.4003, 0.0245], ["Se", "8b", 0.2179, 0.164, 0.1578]], "relaxed_in": "r²SCAN+rVV10", "starting_structure": "a calculated one from the Materials Project"}, "ground_state": {"method": "r²SCAN+rVV10", "program": "dft", "energy_above_hull_meV_per_atom": 0, "magnetic_order": "none"}, "notes_on_the_results": {"notes": ["By Löwdin's projections, Sb1's p orbital along the axis of Vzz holds 1.03 electrons, and the two across it 0.80 each on average; Sb2's p orbital along the axis of Vzz holds 0.94 electrons, and the two across it 0.79 each on average. These counts move charge from anions to cations, so they compare only between sites with like neighbours, and to about 0.03 electron. In our tests such counts followed large changes of a gradient, but not always those of about 10%."]}, "run_times": {"this_property": ["r²SCAN+rVV10 single point with electric field gradients (36 atoms, 36 k-points): 54 s on 16 vCPUs (AMD EPYC).", "r²SCAN+rVV10 single point (36 atoms, 36 k-points): 84 s on 16 vCPUs (AMD EPYC).", "Together these used 37 vCPU-minutes."]}}